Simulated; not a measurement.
{"formula": "Na8GeAs4", "space_group": "Fd-3m", "property": "point defect", "of": {"defect": "Mg on Na's site", "site": ["Na", "16c", 0, 0, 0]}, "method": {"name": "HSE06 supercell at one k-point, with the atoms held where r²SCAN left them after a search in PBEsol, and corrected for its size", "program": "VASP 6.6.1, with our DFT code for the band gap and the permittivities, and pydefect 0.10.1 for the correction"}, "notes": ["Only the nearest neighbours are listed, so longer bonds may be left out.", "A shallow level's depth isn't the hybrid's own, since the model takes its mass and permittivity from the study in r²SCAN."], "caution": "Some of these results are doubtful; see the notes after them.", "structure": {"origin_choice": 2, "cell": {"a": 13.732}, "sites": [["Na", "16c", 0, 0, 0], ["Na", "48f", 0.3986, 0.125, 0.125], ["Ge", "8a", 0.125, 0.125, 0.125], ["As", "32e", 0.2304, 0.2304, 0.2304]], "relaxed_in": "r²SCAN", "starting_structure": "a guess, made by putting other elements into another crystal's structure, and relaxing or resizing it with learned potentials"}, "values": {"host_band_gap_eV": 0.71, "stable_charges": [1, 0], "transition_levels": [{"charges": "+1/0", "above_valence_band_eV": 0.68, "below_conduction_band_eV": 0.02, "kind": "shallow donor"}]}, "ground_state": {"method": "r²SCAN", "program": "our DFT code", "energy_above_hull_meV_per_atom": 0, "magnetic_order": "none"}, "notes_on_the_results": {"notes": ["Charges from +1 to −1 were calculated, in a supercell of 52 atoms whose images lie 9.7 Å apart. There, at one mean-value k-point, away from Γ, VASP relaxed eleven defect structures with PBEsol, and then, with r²SCAN, the best at each charge that the defect held. A relaxation stops, often at its first step in the second functional, once it is predicted to gain under 4 meV more in the first or 8 meV in the second, and that gain is counted. One that runs out of steps may have up to 50 meV left. The size correction (after Kumagai and Oba) uses a static permittivity of 10.3, from our DFT code's perturbation theory with r²SCAN. That functional gives this crystal a direct gap of only 0.44 eV, so the permittivity is a rough one, from a coarse k-mesh that avoids the points of high symmetry. Of two sites it is on the one that is lowest at a charge of +1, by 0.10 eV in PBEsol. Its other charges were started only there, and on another site its levels may differ.", "VASP then ran HSE06 on two of the defect's structures and on the perfect cell, with the atoms held. Those are the states that were stable in r²SCAN or might become so, and the hybrid hasn't tested any other charge. The valence-band top is the perfect cell's highest level, moved by r²SCAN's step from its k-point to the true top, and the gap of 0.7 eV is HSE06's by our DFT code.", "As the Fermi level rises through the gap, the defect's charge goes from +1 to 0. (+1/0) is shallow: no deeper state of its electron was found, and a hydrogen-like model with a calculated band mass of 0.16 free-electron masses binds it by roughly 0.021 eV. No negative state was found to be stable in the gap.", "Counting from the valence-band top, the study from r²SCAN's energies, in the same gap, has (+1/0) shallow, about 0.021 eV from the conduction-band bottom by a hydrogen-like model.", "At a charge of +1, it has 2 Ge at 2.99 Å, 6 As at 3.03 to 3.12 Å and 6 Na at 3.21 Å, where Na had 2 Ge at 2.97 Å, 6 Na at 3.17 Å and 6 As at 3.19 Å.", "At a charge of −1 the extra electrons spread widely from each of the search's usual starting structures that settled in PBEsol, whose conduction band lies too low. So four distorted starting structures were relaxed again at a k-point where that band lies 0.38 eV higher. None gave a settled structure with those electrons localised in the gap. A DX centre isn't ruled out.", "The remaining notes are on the crystal's structure and ground state.", "In r²SCAN, a gap as narrow as this crystal's is often half the real one, or less."], "on_the_method": {"known_error": "Twenty donors' levels were 0.13 eV from measured ones on average, but the eight deeper than 0.1 eV were 0.3 off and the worst 1.2."}}, "run_times": {"this_property": ["Our DFT code, r²SCAN single point (26 atoms, 16 k-points): 12 s on 4 vCPUs (Intel Xeon).", "Our DFT code, HSE06 single point with band energies (26 atoms, 3×3×3 k-mesh, bands at 1 k-point): 44 s on 32 vCPUs (AMD EPYC).", "Our DFT code, r²SCAN single point with band energies (26 atoms, 3×3×3 k-mesh, bands at 4 k-points): 25 s on 4 vCPUs (Intel Xeon).", "Our DFT code, r²SCAN DFPT permittivity and Born charges with their ground state (26 atoms, 16 k-points): 5.1 min on 16 vCPUs (AMD EPYC).", "Our DFT code, r²SCAN DFPT Γ-point phonons with their ground state (26 atoms, 16 k-points): 27 min on 16 vCPUs (Intel Xeon).", "pydefect, finite-size charge corrections, 12 runs: 2 to 3 s each on 4 vCPUs (AMD EPYC), summing to 29 s.", "Its runs, timed or not, include those on the perfect crystal, and the semilocal search for the defect's structures."]}}